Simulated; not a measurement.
{"material": "Ta on InGaAs₂(110)", "family": "semiconductors under one contact", "design": {"semiconductor": "InGaAs2", "face": "(110)", "contact": "Ta"}, "name": "Ta on InGaAs₂(110)", "semiconductor": "InGaAs2", "semiconductor_face": "(110)", "contact": "Ta", "contact_structure": "bcc", "contact_space_group": "Im-3m", "spin": "none, so any magnetic order is left out", "terminating_element": null, "segregated_element": null, "method": "Periodic cells of alternating semiconductor and contact, each with two interfaces and its own orientation of the contact, which takes the strain. The learned potential PET-MAD chose each cell's endings and arrangement. Our DFT code then relaxed all but the semiconductor's middle in r²SCAN (PAW, 480 eV). A barrier joins r²SCAN's Fermi level to the bulk's HSE06 band edges through the electrostatic potential in that middle, with spin–orbit coupling in the valence edge. It and the interface energy are means of the cell's two interfaces. The interface energy is against the bulk semiconductor and the strained contact, whose strain energy is the learned potential's, at the chemical potentials given, which are in the middle of any range that is left free, and against the pure element for any added atoms. That with no reservoir has each cell at the potentials that favour it least, of those that the two crystals allow with the difference between the two mixed elements held as given. A relaxation has settled once its forces are under 0.12 eV/Å and the next step promises under 0.03 eV, or once they are under 0.35 eV/Å and two steps have gained under 0.03 eV.", "check_against_measurements": {"summary": "The calculated electron barriers were compared with 84 published values, for cleanly laid metals and a few silicides on 16 semiconductors, and their difference between two semiconductors under one contact was 0.42 eV off (root mean square), or 0.38 eV without two partly finished cases. Diamond, SiC, GaN and ZnO were then set aside, as their barriers had been 0.6 to 1.2 eV off in separate checks of changing the contact, and on the other eleven it was 0.30 eV off, against 0.58 eV for predicting none, with barriers that were 0.16 eV too low on average, and nearly 0.4 eV on ZnS, ZnTe and CdTe. The difference between two contacts on one III–V crystal was worse than predicting none, and so was that between two nitrides or other such compounds on Si or Ge. On Ge, counting a later comparison, six of the seven contacts that were calculated under 0.35 eV measure 0.49 to 0.60. The ordered alloys, InAs, GaSb, AlSb, AlP, BP, BAs, BeTe, CdSe, the polar faces of CdS, compound contacts on any of these but Si and Ge, hole barriers, interface energies and the effect of changing the face are unchecked.", "properties": {"electron barrier": {"bar": "missed, with an error in a change of 0.42 eV, against a bar of 0.40 and 1.50 for predicting no change, once two partly finished cases are counted", "least_change_taken_as_resolved": "0.45 eV"}}, "failed": {"a barrier's change between two contacts on one III–V crystal": "an error in a change of 0.22 eV, against a bar of 0.40 and 0.17 for predicting no change", "a barrier's change between two nitrides or other such compounds on Si or Ge": "an error in a change of 0.36 eV, against a bar of 0.40 and 0.26 for predicting no change"}}, "notes": ["with one cell, the barrier is that of the arrangement found, and another search could give a different one", "arsenic's chemical potential is against its layers as r²SCAN relaxed them, which lie much further apart than in grey arsenic", "every interface is clean and at 0 K; the search lets the outer 3 to 4 Å of each crystal mix, which for a reactive metal can take up most or all of the contact, as that may be only 11 Å thick", "the search is short and can miss the lowest arrangement, and the barriers have no image lowering or band bending", "the k-mesh is shifted to leave out the zone's centre, so states at a band's very edge aren't sampled; a negative barrier means that the Fermi level lies in the band, and its size is rough", "VASP supplied the band edges' small steps from the k-mesh to the true extrema, and the spin–orbit shift", "the two mixed elements' chemical potentials differ as the energies of formation of InAs and GaAs do, or as nearly as the contact allows", "InGaAs₂ is an ordered crystal, which stands for the alloy with equal parts"], "caution": "Some of these results are doubtful; see the notes after them.", "electron_barrier_eV": 0.1, "hole_barrier_eV": 0.42, "hse06_band_gap_eV": 0.52, "interface_energy_J_per_m2": 0.19, "interface_energy_with_no_reservoir_J_per_m2": 0.36, "values_are": "means over the cells", "cells_without_a_result": 0, "barrier_standard_error_eV": 0.14, "barrier_standard_error_is": "from the 0.14 eV by which such a contact's cells usually scatter", "chemical_potentials_against_the_elements_eV": {"In": -0.36, "Ga": -0.49, "As": -0.36, "Ta": 0.0}, "cells": [{"contact_face": "(100)", "contact_strains_percent": [2.9, -2.8], "area_angstrom2": 98.4, "formula": "As50Ga23In21Ta72", "electron_barrier_eV": 0.1, "hole_barrier_eV": 0.42, "interface_energy_J_per_m2": 0.19, "k_mesh": [4, 4, 1], "largest_force_eV_per_angstrom": 0.106, "relaxation_settled": true, "thickest_mixed_layer_angstrom": 0.0, "contact_atoms": 72, "contact_atoms_over_3.6_angstrom_from_the_semiconductors": 36, "structure_from_the_learned_potential": {"lattice_angstrom": [[8.308, 5.92, 0.0], [-8.308, 5.92, 0.0], [5.616, -1.447, 36.562]], "species": ["Ta", "Ta", "Ta", "Ta", "Ta", "Ta", "Ta", "Ta", "Ta", "Ta", "Ta", "Ta", "Ta", "Ta", "Ta", "Ta", "Ta", "Ta", "As", "As", "As", "As", "As", "As", "Ga", "Ga", "Ga", "As", "As", "As", "In", "In", "In", "In", "Ga", "Ga", "Ga", "Ga", "As", "As", "As", "As", "As", "In", "As", "In", "As", "In", "As", "In", "Ga", "As", "Ga", "As", "Ga", "As", "Ga", "As", "As", "In", "As", "In", "As", "In", "As", "In", "Ga", "As", "Ga", "As", "Ga", "As", "Ga", "As", "As", "In", "As", "In", "As", "In", "As", "In", "Ga", "As", "Ga", "As", "Ga", "As", "Ga", "As", "As", "As", "As", "In", "As", "In", "Ga", "As", "In", "Ga", "In", "Ga", "Ga", "In", "As", "As", "As", "As", "As", "As", "As", "As", "Ta", "Ta", "Ta", "Ta", "Ta", "Ta", "Ta", "Ta", "Ta", "Ta", "Ta", "Ta", "Ta", "Ta", "Ta", "Ta", "Ta", "Ta", "Ta", "Ta", "Ta", "Ta", "Ta", "Ta", "Ta", "Ta", "Ta", "Ta", "Ta", "Ta", "Ta", "Ta", "Ta", "Ta", "Ta", "Ta", "Ta", "Ta", "Ta", "Ta", "Ta", "Ta", "Ta", "Ta", "Ta", "Ta", "Ta", "Ta", "Ta", "Ta", "Ta", "Ta", "Ta", "Ta"], "cartesian_positions_angstrom": [[5.348, 6.971, -14.65], [2.581, 8.937, -14.65], [-1.076, 3.661, -14.606], [-2.04, 8.259, -14.603], [0.7, 6.313, -14.596], [1.656, 1.731, -14.593], [3.52, 4.317, -14.525], [-0.17, 10.914, -14.537], [-3.885, 5.665, -14.521], [5.859, 4.652, -13.018], [3.009, 6.691, -13.015], [-3.386, 3.298, -13.004], [-6.164, 5.359, -12.998], [0.287, 8.589, -12.966], [-0.677, 1.401, -12.958], [-1.545, 5.953, -12.924], [-4.357, 7.956, -12.902], [1.192, 4.025, -12.897], [5.312, 6.905, -11.84], [2.608, 8.996, -11.841], [0.751, 6.324, -11.77], [-1.129, 3.659, -11.749], [-2.03, 8.259, -11.763], [1.622, 1.687, -11.703], [3.588, 4.46, -11.644], [-0.144, 10.955, -11.624], [-3.882, 5.612, -11.548], [-3.83, 4.671, -9.246], [0.016, 10.477, -9.236], [3.917, 4.388, -9.23], [1.609, 3.052, -9.193], [2.273, 9.073, -9.157], [-2.132, 8.948, -9.143], [-1.325, 3.635, -8.917], [-0.036, 5.711, -7.361], [4.14, 5.98, -7.291], [-4.133, 5.99, -7.215], [-0.049, 11.901, -7.194], [6.252, 7.388, -7.408], [2.014, 7.225, -7.335], [-6.263, 7.254, -7.262], [-2.018, 7.234, -7.223], [-4.154, 4.557, -5.193], [2.077, 8.88, -5.193], [0.0, 10.478, -5.193], [-2.077, 8.88, -5.193], [0.0, 4.557, -5.193], [-2.077, 2.96, -5.193], [4.154, 4.557, -5.193], [2.077, 2.96, -5.193], [-4.154, 5.92, -3.116], [2.077, 7.283, -3.116], [-8.308, 5.92, -3.116], [-2.077, 7.283, -3.116], [0.0, 5.92, -3.116], [6.231, 7.283, -3.116], [4.154, 5.92, -3.116], [-6.231, 7.283, -3.116], [-4.154, 4.557, -1.038], [2.077, 8.88, -1.038], [0.0, 10.478, -1.038], [-2.077, 8.88, -1.038], [0.0, 4.557, -1.038], [-2.077, 2.96, -1.038], [4.154, 4.557, -1.038], [2.077, 2.96, -1.038], [-4.154, 5.92, 1.038], [2.077, 7.283, 1.038], [-8.308, 5.92, 1.038], [-2.077, 7.283, 1.038], [0.0, 5.92, 1.038], [6.231, 7.283, 1.038], [4.154, 5.92, 1.038], [-6.231, 7.283, 1.038], [-4.154, 4.557, 3.116], [2.077, 8.88, 3.116], [0.0, 10.478, 3.116], [-2.077, 8.88, 3.116], [0.0, 4.557, 3.116], [-2.077, 2.96, 3.116], [4.154, 4.557, 3.116], [2.077, 2.96, 3.116], [-4.154, 5.92, 5.193], [2.077, 7.283, 5.193], [-8.308, 5.92, 5.193], [-2.077, 7.283, 5.193], [0.0, 5.92, 5.193], [6.231, 7.283, 5.193], [4.154, 5.92, 5.193], [-6.231, 7.283, 5.193], [0.159, 10.33, 7.025], [-4.172, 4.51, 7.218], [4.472, 5.033, 7.433], [-2.062, 8.941, 7.282], [0.01, 5.158, 7.537], [2.193, 8.674, 7.392], [6.058, 6.943, 7.775], [-6.237, 7.627, 7.723], [-1.973, 3.597, 8.351], [0.032, 12.276, 8.48], [2.226, 4.202, 8.671], [0.438, 7.251, 8.787], [-5.212, 5.72, 9.059], [-1.647, 8.458, 10.106], [0.258, 11.034, 10.805], [3.1, 9.077, 10.836], [-3.222, 5.947, 10.867], [-0.584, 3.87, 10.917], [5.868, 7.127, 10.922], [2.195, 1.93, 10.944], [1.331, 6.459, 10.986], [4.034, 4.545, 11.0], [-5.645, 5.496, 11.854], [-2.91, 3.547, 11.992], [-0.132, 1.542, 12.006], [1.716, 4.178, 12.057], [0.798, 8.784, 12.033], [3.604, 6.844, 12.096], [-0.989, 6.169, 12.116], [6.317, 4.846, 12.115], [-3.82, 8.179, 12.114], [0.365, 11.1, 13.677], [3.092, 9.153, 13.686], [-3.361, 5.838, 13.689], [-1.485, 8.469, 13.689], [-0.594, 3.856, 13.722], [-6.119, 7.784, 13.725], [5.897, 7.158, 13.739], [1.279, 6.499, 13.774], [4.017, 4.53, 13.792], [-0.112, 1.553, 15.332], [1.716, 4.184, 15.36], [3.579, 6.846, 15.36], [-5.654, 5.504, 15.336], [-3.8, 8.126, 15.345], [6.367, 4.846, 15.346], [-2.895, 3.546, 15.325], [-1.044, 6.168, 15.341], [0.807, 8.815, 15.335], [0.354, 11.099, 17.008], [2.196, 1.89, 17.006], [4.041, 4.523, 17.018], [3.117, 9.137, 17.014], [-3.342, 5.838, 17.003], [-1.49, 8.471, 17.016], [5.89, 7.16, 17.011], [-0.579, 3.867, 17.014], [1.27, 6.502, 17.015], [0.816, 8.8, 18.669], [-5.646, 5.513, 18.667], [-3.796, 8.14, 18.665], [3.579, 6.829, 18.675], [-2.879, 3.543, 18.664], [-1.03, 6.176, 18.671], [6.349, 4.854, 18.664], [-0.111, 1.567, 18.665], [1.731, 4.202, 18.67], [1.274, 6.507, 20.346], [3.127, 9.122, 20.334], [-3.325, 5.839, 20.325], [4.028, 4.519, 20.336], [5.88, 7.17, 20.323], [-0.57, 3.88, 20.334], [-1.478, 8.479, 20.341], [0.343, 11.09, 20.32], [2.203, 1.915, 20.319]]}, "structure_relaxed_in_r2scan": {"lattice_angstrom": [[8.308, 5.92, 0.0], [-8.308, 5.92, 0.0], [5.611, -1.46, 36.607]], "species": ["Ta", "Ta", "Ta", "Ta", "Ta", "Ta", "Ta", "Ta", "Ta", "Ta", "Ta", "Ta", "Ta", "Ta", "Ta", "Ta", "Ta", "Ta", "As", "As", "As", "As", "As", "As", "Ga", "Ga", "Ga", "As", "As", "As", "In", "In", "In", "In", "Ga", "Ga", "Ga", "Ga", "As", "As", "As", "As", "As", "In", "As", "In", "As", "In", "As", "In", "Ga", "As", "Ga", "As", "Ga", "As", "Ga", "As", "As", "In", "As", "In", "As", "In", "As", "In", "Ga", "As", "Ga", "As", "Ga", "As", "Ga", "As", "As", "In", "As", "In", "As", "In", "As", "In", "Ga", "As", "Ga", "As", "Ga", "As", "Ga", "As", "As", "As", "As", "In", "As", "In", "Ga", "As", "In", "Ga", "In", "Ga", "Ga", "In", "As", "As", "As", "As", "As", "As", "As", "As", "Ta", "Ta", "Ta", "Ta", "Ta", "Ta", "Ta", "Ta", "Ta", "Ta", "Ta", "Ta", "Ta", "Ta", "Ta", "Ta", "Ta", "Ta", "Ta", "Ta", "Ta", "Ta", "Ta", "Ta", "Ta", "Ta", "Ta", "Ta", "Ta", "Ta", "Ta", "Ta", "Ta", "Ta", "Ta", "Ta", "Ta", "Ta", "Ta", "Ta", "Ta", "Ta", "Ta", "Ta", "Ta", "Ta", "Ta", "Ta", "Ta", "Ta", "Ta", "Ta", "Ta", "Ta"], "cartesian_positions_angstrom": [[5.366, 6.961, -14.703], [2.588, 8.954, -14.694], [-1.092, 3.68, -14.679], [-2.03, 8.264, -14.663], [0.729, 6.302, -14.665], [1.67, 1.729, -14.666], [3.517, 4.34, -14.618], [-0.163, 10.921, -14.63], [-3.864, 5.65, -14.61], [5.872, 4.64, -13.105], [3.03, 6.698, -13.075], [-3.378, 3.293, -13.063], [-6.16, 5.363, -13.079], [0.285, 8.584, -13.045], [-0.658, 1.411, -13.037], [-1.533, 5.963, -12.981], [-4.347, 7.955, -13.011], [1.194, 4.01, -12.995], [5.338, 6.855, -11.874], [2.6, 9.049, -11.856], [0.792, 6.304, -11.819], [-1.126, 3.671, -11.785], [-2.059, 8.279, -11.789], [1.656, 1.691, -11.791], [3.589, 4.44, -11.664], [-0.137, 10.947, -11.653], [-3.859, 5.604, -11.578], [-3.794, 4.653, -9.246], [0.022, 10.491, -9.235], [3.859, 4.343, -9.215], [1.597, 2.886, -9.226], [2.291, 9.095, -9.139], [-2.144, 8.988, -9.154], [-1.233, 3.697, -8.916], [-0.109, 5.746, -7.355], [4.13, 5.975, -7.308], [-4.13, 5.968, -7.22], [-0.068, 11.906, -7.192], [6.244, 7.414, -7.422], [1.996, 7.22, -7.335], [-6.25, 7.211, -7.205], [-2.058, 7.276, -7.228], [-4.154, 4.557, -5.193], [2.077, 8.88, -5.193], [0.0, 10.478, -5.193], [-2.077, 8.88, -5.193], [0.0, 4.557, -5.193], [-2.077, 2.96, -5.193], [4.154, 4.557, -5.193], [2.077, 2.96, -5.193], [-4.154, 5.92, -3.116], [2.077, 7.283, -3.116], [-8.308, 5.92, -3.116], [-2.077, 7.283, -3.116], [0.0, 5.92, -3.116], [6.231, 7.283, -3.116], [4.154, 5.92, -3.116], [-6.231, 7.283, -3.116], [-4.154, 4.557, -1.038], [2.077, 8.88, -1.038], [0.0, 10.478, -1.038], [-2.077, 8.88, -1.038], [0.0, 4.557, -1.038], [-2.077, 2.96, -1.038], [4.154, 4.557, -1.038], [2.077, 2.96, -1.038], [-4.154, 5.92, 1.038], [2.077, 7.283, 1.038], [-8.308, 5.92, 1.038], [-2.077, 7.283, 1.038], [0.0, 5.92, 1.038], [6.231, 7.283, 1.038], [4.154, 5.92, 1.038], [-6.231, 7.283, 1.038], [-4.154, 4.557, 3.116], [2.077, 8.88, 3.116], [0.0, 10.478, 3.116], [-2.077, 8.88, 3.116], [0.0, 4.557, 3.116], [-2.077, 2.96, 3.116], [4.154, 4.557, 3.116], [2.077, 2.96, 3.116], [-4.154, 5.92, 5.193], [2.077, 7.283, 5.193], [-8.308, 5.92, 5.193], [-2.077, 7.283, 5.193], [0.0, 5.92, 5.193], [6.231, 7.283, 5.193], [4.154, 5.92, 5.193], [-6.231, 7.283, 5.193], [0.148, 10.256, 6.967], [-4.182, 4.521, 7.187], [4.471, 5.098, 7.459], [-2.122, 8.95, 7.334], [-0.03, 5.188, 7.547], [2.213, 8.671, 7.398], [6.054, 7.01, 7.875], [-6.283, 7.624, 7.707], [-2.018, 3.646, 8.366], [0.012, 12.171, 8.458], [2.213, 4.216, 8.598], [0.438, 7.285, 8.784], [-5.24, 5.732, 9.032], [-1.6, 8.438, 10.197], [0.259, 11.005, 10.788], [3.144, 9.063, 10.817], [-3.2, 5.938, 10.848], [-0.554, 3.831, 10.899], [5.896, 7.124, 10.919], [2.199, 1.903, 10.91], [1.36, 6.451, 10.954], [4.068, 4.508, 10.953], [-5.634, 5.471, 11.84], [-2.886, 3.54, 12.028], [-0.106, 1.519, 12.043], [1.745, 4.168, 12.083], [0.831, 8.78, 12.064], [3.621, 6.818, 12.118], [-0.96, 6.132, 12.132], [6.334, 4.841, 12.138], [-3.835, 8.146, 12.132], [0.368, 11.08, 13.686], [3.122, 9.129, 13.7], [-3.342, 5.827, 13.697], [-1.478, 8.453, 13.666], [-0.575, 3.842, 13.737], [-6.109, 7.778, 13.738], [5.906, 7.143, 13.762], [1.29, 6.484, 13.763], [4.045, 4.515, 13.78], [-0.1, 1.542, 15.344], [1.735, 4.176, 15.372], [3.583, 6.836, 15.372], [-5.642, 5.491, 15.328], [-3.784, 8.124, 15.345], [6.383, 4.828, 15.353], [-2.883, 3.538, 15.338], [-1.035, 6.157, 15.346], [0.811, 8.792, 15.325], [0.367, 11.084, 17.0], [2.202, 1.871, 16.996], [4.057, 4.514, 17.011], [3.123, 9.131, 17.004], [-3.339, 5.83, 16.992], [-1.483, 8.457, 17.016], [5.904, 7.154, 17.017], [-0.57, 3.856, 17.016], [1.274, 6.489, 17.011], [0.814, 8.797, 18.65], [-5.639, 5.497, 18.641], [-3.796, 8.133, 18.644], [3.591, 6.812, 18.654], [-2.876, 3.537, 18.65], [-1.022, 6.169, 18.658], [6.354, 4.845, 18.653], [-0.103, 1.559, 18.647], [1.741, 4.194, 18.663], [1.285, 6.501, 20.322], [3.129, 9.11, 20.306], [-3.324, 5.832, 20.298], [4.039, 4.515, 20.311], [5.889, 7.152, 20.312], [-0.565, 3.878, 20.313], [-1.484, 8.472, 20.314], [0.348, 11.1, 20.304], [2.201, 1.891, 20.298]]}}], "notes_on_the_results": {"notes": ["in cell 1 the two interfaces together are rich in the semiconductor's anions, as the search could choose among a face's endings and add atoms; a real contact with fewer to draw on could have another barrier", "at electron barriers under 0.17 eV the Fermi level is inside r²SCAN's own conduction band, whose electrons may hold the barrier up", "the search could add or remove atoms at the chemical potentials given, as if from a reservoir, and the interface energy includes what that gained; had the two crystals been their only source, with pure elements left over or the alloy's proportions shifted, the same cells would give 0.36 J/m², or less if those elements reacted in turn", "the calculated gap is 0.2 to 0.4 eV narrower than the measured one"]}, "run_times": ["structure search with the learned potential PET-MAD, 3 runs (85 to 171 atoms): 433 to 756 s each on 16 vCPUs (AMD EPYC).", "r²SCAN relaxation in our DFT code (166 atoms): 355 s on 16 vCPUs (Intel Xeon).", "r²SCAN single point in our DFT code (166 atoms): 1,464 s on 60 vCPUs (Intel Xeon)."]}